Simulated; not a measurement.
{"step": "Ta(NH2)Br3* → Ta(NH)Br3* + H*", "face": "ε-TaN(10-11)", "about": "Part of a network of reactions for the thermal atomic layer deposition of TaN on itself. The slab was cut from the crystal at rev-vdW-DF2's lattice (a = 5.210, c = 2.913 Å), and is 9.2 Å thick, with its lowest 58% of atoms held and N outermost. In rev-vdW-DF2 it had the lowest surface energy of 12 endings with the film's own formula, of 4 low-index faces that aren't polar, each in its smallest cell. In rev-vdW-DF2's tests of this slab with Cl, CO and an adatom, a finer k-mesh than the energies' moved an energy of adsorption by up to 0.02 eV (0.7%), a wider cell (where the site was the same) by 0.006 eV (0.3%), and more held layers by 0.03 eV (1.1%), where the percentages are of those energies' mean size. Vibrations are taken on a rigid slab, so by the reduced mass the stretch of a bond to one of its N, other than H's, can be a quarter or more too low. The film is taken to be this form of the crystal, though it may grow in another, or be amorphous.", "method": "Plane-wave PAW DFT in our DFT code. rev-vdW-DF2 made the structures and vibrations, from starts that learned potentials proposed, and r²SCAN+rVV10, optB88-vdW and RPBE are single points on those structures. optB88-vdW is close kin to rev-vdW-DF2, so their agreement shows little, and RPBE has no dispersion, so it binds large fragments too weakly. A star marks what is adsorbed. Each fragment is alone in its cell on a clean face, where a film that grows is crowded and rough. Energies are electronic, with no zero-point energy unless they say so. The slab is Ta48N48, with its lowest 56 atoms held, in a cell of 1.12 nm² by 25 Å, with a dipole correction. Its k-mesh is 2×2 shifted for structures and 3×3 shifted for energies, which are extrapolated from a Gaussian smearing of 0.2 eV. Each energy had a search for lower electronic states. rev-vdW-DF2's also tested for a magnet, and the other methods have spin only where it found one. Wavenumbers are with the slab held still, so by the reduced mass the stretch of a bond to one of its atoms is too low, by up to about half where that atom is much the lighter. Reactants and products are each at their lowest found, and apart, from runs that aren't among those timed here. Atoms count as bonded within 1.22 times the sum of their covalent radii plus 0.1 Å, and hollows of different stacking aren't told apart.", "search": "The learned potential PET-MAD began 18 scans and 40 guesses with the bonds half made, and refined the lowest, which it also tried at 24 other places. Another learned potential climbed from 32 copies of the lowest tops. DFT tried 4 of the lowest paths, and a lower one may exist. Moves between sites and conformers are taken to be faster than the step. One calculator jumped between all these structures, which is the likely cause of any warning on its trajectory's energy.", "known_errors": ["Against 15 barriers of small molecules on Ru, Rh, Ir and NiAl, derived from measurements (three are those of functionals that match molecular beams, one of them RPBE), the mean absolute error was 0.41 eV (46% of the mean size) in rev-vdW-DF2, 0.50 (55%) in r²SCAN+rVV10, 0.35 (39%) in optB88-vdW and 0.16 (18%) in RPBE. On average rev-vdW-DF2 put the 7 from the gas 0.56 eV (77%) too low, the 5 splittings on the surface 0.29 eV (31%) too low and the 3 recombinations 0.28 eV (22%) too high. In rev-vdW-DF2, 29 differences between them of over 0.2 eV (0.87 on average) were 58% off, and 86% had the right sign. So rev-vdW-DF2 missed our pass mark (0.2 eV and 25%, with differences under 50% off and 85% right in sign). RPBE met it. Trends between faces are barely tested. No measured case had a halogen, a precursor or a large ligand, or was on Mo or a silicide.", "In all 26 whole reactions that were checked against tabulated enthalpies (of metal halides, carbonyls and RuO₄), all four methods put the way from the gaseous precursor to the film too far uphill, by a mean 1.6 to 1.9 eV a molecule (47% to 57% of the mean size). Their spread doesn't show this error, and how it's shared among the steps is unknown.", "A random 162 steps were searched again on PET-MAD alone, about three times as hard and from another seed. In rev-vdW-DF2 its top was over 0.1 eV lower (about 14% of a typical barrier) in 24, and that much higher in 11. Only 10 of the lower ones were converged saddles that lead to the products, and those were at most 0.5 eV lower.", "As a test of the program alone, VASP made r²SCAN+rVV10 single points on the same structures for 1099 steps of smaller fragments without spin. Its barriers differed from our DFT code's by a mean 0.004 eV (0.6% of their mean size), and by at most 0.03."], "outcome": "The top is a saddle that was converged on DFT's forces, with a negative curvature along its mode. DFT relaxations from its two sides gave the structures before and after it. Those could stop at 0.05 eV/Å, so either may be a shelf and no true minimum.", "top_above_the_reactants_eV": {"rev-vdW-DF2": 0.95, "r²SCAN+rVV10": 1.09, "optB88-vdW": 1.11, "RPBE": 1.08, "range": "0.16 eV, 15% of their mean size (0.16 eV without RPBE)"}, "reaction_energy_eV": {"rev-vdW-DF2": -1.01, "r²SCAN+rVV10": -0.98, "optB88-vdW": -0.92, "RPBE": -0.89, "range": "0.12 eV, 13% of their mean size (0.09 eV without RPBE)", "signs": "agree"}, "rates": {"about": "By transition-state theory, at kT/h over the highest in free energy of the top and the two sides, with no tunnelling, diffusion or count of equivalent paths. Where two fragments meet, a constant is per site, and is to be multiplied by both coverages. The adsorbate's atoms vibrate harmonically on a rigid slab, with imaginary modes and those under 50 cm⁻¹ raised to that, which understates the entropy of what is loosely bound.", "°C": [200, 300, 400], "forward": {"rev-vdW-DF2_zero_point_change_to_the_top_eV": -0.19, "rev-vdW-DF2_prefactor_over_the_top_at_300_°C_per_s": "8.2e+12", "log10_rate_constant_per_s": {"rev-vdW-DF2": [4.7, 6.2, 7.2], "r²SCAN+rVV10": [3.2, 5.0, 6.2], "optB88-vdW": [3.0, 4.8, 6.0], "RPBE": [3.4, 5.1, 6.3], "range": [1.7, 1.4, 1.2], "range_without_RPBE": [1.7, 1.4, 1.2]}}, "backward": {"rev-vdW-DF2_zero_point_change_to_the_top_eV": -0.06, "rev-vdW-DF2_prefactor_over_the_top_at_300_°C_per_s": "1.4e+13", "log10_rate_constant_per_s": {"rev-vdW-DF2": [-7.3, -3.6, -1.1], "r²SCAN+rVV10": [-8.4, -4.6, -1.9], "optB88-vdW": [-8.0, -4.2, -1.6], "RPBE": [-7.2, -3.6, -1.1], "range": [1.2, 1.0, 0.8], "range_without_RPBE": [1.1, 1.0, 0.8]}}}, "in_rev-vdW-DF2": {"apart": {"Ta(NH2)Br3*": "Ta to 1 N and 4 Ta; Br to 1 Ta (×2); Br to 2 Ta; N to 1 Ta", "Ta(NH)Br3*": "Ta to 2 N and 4 Ta; Br to 2 Ta (×2); N to 2 Ta", "H*": "H to 2 Ta"}, "along_the_path": {"before": {"eV_against_the_top_on_the_structures_mesh": -0.74, "parting_N5–H7_Å": 1.03, "bonded": "Ta to 2 N and 4 Ta; Br to 2 Ta; Br to 1 Ta; N to 2 Ta"}, "top": {"eV_against_the_top_on_the_structures_mesh": 0.0, "parting_N5–H7_Å": 1.34, "bonded": "Ta to 2 N and 4 Ta; Br to 2 Ta (×2); N to 2 Ta; H to 1 Ta"}, "after": {"eV_against_the_top_on_the_structures_mesh": -1.3, "parting_N5–H7_Å": 2.45, "bonded": "Ta to 2 N and 4 Ta; Br to 2 Ta (×2); N to 2 Ta; H to 2 Ta"}}, "at_the_top": {"bonds_to_the_slab_Å": {"Ta1–N(s)": [1.99, 2.13], "Ta1–Ta(s)": [2.81, 3.03, 3.2, 3.45], "Br2–Ta(s)": [2.77, 3.07], "Br4–Ta(s)": [2.83, 3.11], "N5–Ta(s)": [2.23, 2.24], "H7–Ta(s)": [2.05]}, "own_bonds_Å": {"Ta1–Br2": 2.7, "Ta1–Br3": 2.54, "Ta1–Br4": 2.76, "Ta1–N5": 2.25, "N5–H6": 1.03, "N5–H7": 1.34}, "bader_charge_e": -0.87, "bader_charges_e": {"Ta1": 1.87, "Br2": -0.58, "Br3": -0.58, "Br4": -0.58, "N5": -1.35, "H6": 0.41, "H7": -0.05}, "work_function_eV": {"clean": 4.28, "with_it": 4.71}, "d_band_centre_of_the_bonded_atoms_when_clean_eV": 0.92, "largest_move_of_a_slab_atom_Å": 0.15, "wavenumbers_cm-1": "1208i 34 45 49 59 84 90 116 129 139 166 179 228 317 417 476 696 798 943 1386 3260", "structure_Å": "Ta1 0.00 0.00 1.07; Br2 2.11 -1.61 1.58; Br3 -0.81 -0.16 3.47; Br4 1.58 2.19 1.68; N5 -1.91 1.13 0.69; H6 -2.28 1.10 1.66; H7 -2.81 0.20 0.33; Ta(s) -1.53 0.17 -1.28; Ta(s) 0.48 -2.49 -0.87; Ta(s) 0.47 2.84 -0.84; N(s) 0.52 0.79 -0.85; Ta(s) 2.60 0.19 -0.47; N(s) -1.01 -1.45 0.15; Ta(s) -2.72 2.83 -0.51"}}, "run_times": ["a search for a fragment's poses with the learned potential PET-MAD (103 atoms): 749 s on 16 vCPUs (AMD EPYC).", "a search for a step's saddles with the learned potential PET-MAD (103 atoms): 1,551 s on 16 vCPUs (AMD EPYC).", "rev-vdW-DF2 search for a saddle and its ends in our DFT code, with the learned potential PET-MAD choosing the steps, 2 runs (103 atoms): 778 to 4,141 s each on 16 vCPUs (AMD EPYC, Intel Xeon).", "rev-vdW-DF2 relaxation of a slab in our DFT code (96 atoms): 72 s on 16 vCPUs (AMD EPYC).", "rev-vdW-DF2 single point on a slab in our DFT code, with a search for lower electronic states, 3 runs (96 to 103 atoms): 51 to 2,296 s each on 16 vCPUs (Intel Xeon).", "r²SCAN+rVV10 single point on a slab in our DFT code, with a search for lower electronic states, 2 runs (96 to 103 atoms): 285 to 514 s each on 16 vCPUs (AMD EPYC, Intel Xeon).", "optB88-vdW single point on a slab in our DFT code, with a search for lower electronic states, 2 runs (96 to 103 atoms): 78 to 118 s each on 16 vCPUs (AMD EPYC).", "RPBE single point on a slab in our DFT code, with a search for lower electronic states, 2 runs (96 to 103 atoms): 121 to 153 s each on 16 vCPUs (Intel Xeon).", "searches for saddles and their ends with a learned potential, and not DFT (103 atoms): 19 s on one shared H100.", "rev-vdW-DF2 force constants of an adsorbate by finite differences in our DFT code, 2 runs (103 atoms): 414 to 1,728 s each on 16 vCPUs (AMD EPYC, Intel Xeon)."]}